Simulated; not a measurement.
{"series": "The ions of ZrClₙBr, in the gas", "what_changes": "the number of Cl ligands, n", "about": "These values are gathered from the members' own records, and the series may have further members that aren't given here. A pair of members is compared in the methods that have both. The methods disagree on it if two put it in opposite orders, each by more than any stated margin, and it's otherwise too close to tell if one is within that margin. Signs are counted likewise. A percentage is null where the mean size is within the margin. Agreement between methods doesn't show that they're right.", "quantities": [{"quantity": "the vertical ionisation energy, in eV", "methods_and_checks": ["Single points in PySCF, in a triple-zeta basis with diffuse functions (quadruple zeta for CCSD(T)), on ωB97X-D3(BJ) structures, with a shared spin–orbit shift and, unless the value is vertical, zero-point energy. A member may never have been made. The check that follows covers only the members that are marked as within it. On 24 measured vertical ionisation energies of transition metals' compounds (d⁰ and d¹⁰ halides and oxides, metallocenes and two carbonyls), ωB97M-V is off by a mean of 0.22 eV (2.3%), which passes the limit of 5% that was set beforehand, as do its trends."], "members": [{"member": "ZrBr", "note": "It's within the check. The doublet of ZrBr lies too close to its quartet to be sure of its spin.", "ωB97M-V": 6.59, "PBE0-D3(BJ)": 6.69, "r²SCAN-D4": 6.72, "B2GP-PLYP-D3(BJ)": 6.52, "CCSD(T)": 6.55}, {"member": "ZrClBr", "note": "It's within the check. The lowest state of ZrClBr⁺ at the neutral's structure differs from the neutral's by more than one electron's orbital, so a spectrum's first strong band may be another's.", "ωB97M-V": 7.41, "PBE0-D3(BJ)": 7.5, "r²SCAN-D4": 7.54, "B2GP-PLYP-D3(BJ)": 7.47, "CCSD(T)": 7.55}, {"member": "ZrCl2Br", "note": "It's within the check.", "ωB97M-V": 8.03, "PBE0-D3(BJ)": 7.98, "r²SCAN-D4": 7.92, "B2GP-PLYP-D3(BJ)": 7.94, "CCSD(T)": 8.0}, {"member": "ZrCl3Br", "note": "It's within the check.", "ωB97M-V": 11.24, "PBE0-D3(BJ)": 10.99, "r²SCAN-D4": 10.77, "B2GP-PLYP-D3(BJ)": 11.24, "CCSD(T)": 11.31}], "agreement": {"margin": 0.05, "all methods": {"on_each_member's_sign": {"agree": 4, "disagree": 0}, "on_each_pair's_order": {"agree": 6, "disagree": 0}}, "PBE0-D3(BJ) against ωB97M-V": {"on_each_member's_sign": {"agree": 4, "disagree": 0}, "on_each_pair's_order": {"agree": 6, "disagree": 0}, "mean_difference": -0.0275, "mean_absolute_difference_as_percent_of_the_mean_size": 1.5, "mean_absolute_difference_in_changes_between_members_as_percent_of_their_mean_size": 8.2}, "r²SCAN-D4 against ωB97M-V": {"on_each_member's_sign": {"agree": 4, "disagree": 0}, "on_each_pair's_order": {"agree": 6, "disagree": 0}, "mean_difference": -0.08, "mean_absolute_difference_as_percent_of_the_mean_size": 2.5, "mean_absolute_difference_in_changes_between_members_as_percent_of_their_mean_size": 14.0}, "B2GP-PLYP-D3(BJ) against ωB97M-V": {"on_each_member's_sign": {"agree": 4, "disagree": 0}, "on_each_pair's_order": {"agree": 6, "disagree": 0}, "mean_difference": -0.025, "mean_absolute_difference_as_percent_of_the_mean_size": 0.7, "mean_absolute_difference_in_changes_between_members_as_percent_of_their_mean_size": 3.6}, "CCSD(T) against ωB97M-V": {"on_each_member's_sign": {"agree": 4, "disagree": 0}, "on_each_pair's_order": {"agree": 6, "disagree": 0}, "mean_difference": 0.035, "mean_absolute_difference_as_percent_of_the_mean_size": 0.8, "mean_absolute_difference_in_changes_between_members_as_percent_of_their_mean_size": 4.4}}}, {"quantity": "the adiabatic ionisation energy, in eV", "methods_and_checks": ["Single points in PySCF, in a triple-zeta basis with diffuse functions (quadruple zeta for CCSD(T)), on ωB97X-D3(BJ) structures, with a shared spin–orbit shift and, unless the value is vertical, zero-point energy. A member may never have been made. Each ion has the lowest form that any start reached. Other isomers weren't searched for, and may lie lower. The check that follows covers only the members that are marked as within it. On 23 measured adiabatic ionisation energies of transition metals' compounds (small oxides, carbonyls, Cp compounds and three monofluorides), ωB97M-V is off by a mean of 0.22 eV (2.9%), which passes the limit of 5% that was set beforehand, as do its trends."], "members": [{"member": "ZrBr", "note": "The doublet of ZrBr lies too close to its quartet to be sure of its spin.", "ωB97M-V": 6.49, "PBE0-D3(BJ)": 6.57, "r²SCAN-D4": 6.62, "B2GP-PLYP-D3(BJ)": 6.42, "CCSD(T)": 6.45}, {"member": "ZrClBr", "ωB97M-V": 7.17, "PBE0-D3(BJ)": 7.17, "r²SCAN-D4": 7.15, "B2GP-PLYP-D3(BJ)": 7.17, "CCSD(T)": 7.22}, {"member": "ZrCl2Br", "ωB97M-V": 7.84, "PBE0-D3(BJ)": 7.75, "r²SCAN-D4": 7.71, "B2GP-PLYP-D3(BJ)": 7.75, "CCSD(T)": 7.82}, {"member": "ZrCl3Br", "ωB97M-V": 10.77, "PBE0-D3(BJ)": 10.64, "r²SCAN-D4": 10.63, "B2GP-PLYP-D3(BJ)": 10.8, "CCSD(T)": 10.89}], "agreement": {"margin": 0.05, "all methods": {"on_each_member's_sign": {"agree": 4, "disagree": 0}, "on_each_pair's_order": {"agree": 6, "disagree": 0}}, "PBE0-D3(BJ) against ωB97M-V": {"on_each_member's_sign": {"agree": 4, "disagree": 0}, "on_each_pair's_order": {"agree": 6, "disagree": 0}, "mean_difference": -0.035, "mean_absolute_difference_as_percent_of_the_mean_size": 0.9, "mean_absolute_difference_in_changes_between_members_as_percent_of_their_mean_size": 5.3}, "r²SCAN-D4 against ωB97M-V": {"on_each_member's_sign": {"agree": 4, "disagree": 0}, "on_each_pair's_order": {"agree": 6, "disagree": 0}, "mean_difference": -0.04, "mean_absolute_difference_as_percent_of_the_mean_size": 1.3, "mean_absolute_difference_in_changes_between_members_as_percent_of_their_mean_size": 6.8}, "B2GP-PLYP-D3(BJ) against ωB97M-V": {"on_each_member's_sign": {"agree": 4, "disagree": 0}, "on_each_pair's_order": {"agree": 6, "disagree": 0}, "mean_difference": -0.0325, "mean_absolute_difference_as_percent_of_the_mean_size": 0.6, "mean_absolute_difference_in_changes_between_members_as_percent_of_their_mean_size": 3.2}, "CCSD(T) against ωB97M-V": {"on_each_member's_sign": {"agree": 4, "disagree": 0}, "on_each_pair's_order": {"agree": 6, "disagree": 0}, "mean_difference": 0.0275, "mean_absolute_difference_as_percent_of_the_mean_size": 0.7, "mean_absolute_difference_in_changes_between_members_as_percent_of_their_mean_size": 4.1}}}, {"quantity": "the adiabatic electron affinity, in eV", "methods_and_checks": ["Single points in PySCF, in a triple-zeta basis with diffuse functions (quadruple zeta for CCSD(T)), on ωB97X-D3(BJ) structures, with a shared spin–orbit shift and, unless the value is vertical, zero-point energy. A member may never have been made. Each ion has the lowest form that any start reached. Other isomers weren't searched for, and may lie lower. The check that follows covers only the members that are marked as within it. On 36 measured adiabatic electron affinities of transition metals' compounds (mostly oxides and carbonyls, with only two halides), ωB97M-V is off by a mean of 0.20 eV (9.8%), which passes the limit of 12% that was set beforehand, as do its trends."], "members": [{"member": "ZrBr", "note": "The doublet of ZrBr lies too close to its quartet to be sure of its spin. In the reference determinant of B2GP-PLYP-D3(BJ), ZrBr⁻ is a mixture of spins (⟨S²⟩ is 2.22, against 2.00 for a pure triplet), which makes B2GP-PLYP-D3(BJ) less sure.", "ωB97M-V": 1.18, "PBE0-D3(BJ)": 0.99, "r²SCAN-D4": 0.94, "B2GP-PLYP-D3(BJ)": 1.13, "CCSD(T)": 1.35}, {"member": "ZrClBr", "note": "The methods disagree on the spin of ZrClBr⁻: the quartet is lower in PBE0-D3(BJ), by up to 0.02 eV. The relaxed ZrClBr⁻ is taken as the doublet in every method.", "ωB97M-V": 1.6, "PBE0-D3(BJ)": 1.31, "r²SCAN-D4": 1.37, "B2GP-PLYP-D3(BJ)": 1.5, "CCSD(T)": 1.62}, {"member": "ZrCl2Br", "note": "The methods disagree on the spin of ZrCl2Br⁻: the triplet is lower in PBE0-D3(BJ) and r²SCAN-D4, by up to 0.07 eV. The relaxed ZrCl2Br⁻ is taken as the singlet in every method. In ωB97M-V, ZrCl2Br⁻ is a mixture of spins (⟨S²⟩ is 0.33, against 0.00 for a pure singlet), and no energy is corrected for that.", "ωB97M-V": 1.46, "PBE0-D3(BJ)": 1.34, "r²SCAN-D4": 1.34, "B2GP-PLYP-D3(BJ)": 1.33, "CCSD(T)": 1.43}, {"member": "ZrCl3Br", "ωB97M-V": 1.76, "PBE0-D3(BJ)": 1.64, "r²SCAN-D4": 1.56, "B2GP-PLYP-D3(BJ)": 1.57, "CCSD(T)": 1.63}], "agreement": {"margin": 0.05, "all methods": {"on_each_member's_sign": {"agree": 4, "disagree": 0}, "on_each_pair's_order": {"agree": 4, "disagree": 0, "too_close_to_tell": 2}}, "PBE0-D3(BJ) against ωB97M-V": {"on_each_member's_sign": {"agree": 4, "disagree": 0}, "on_each_pair's_order": {"agree": 5, "disagree": 0, "too_close_to_tell": 1}, "mean_difference": -0.18, "mean_absolute_difference_as_percent_of_the_mean_size": 12.0, "mean_absolute_difference_in_changes_between_members_as_percent_of_their_mean_size": 30.9}, "r²SCAN-D4 against ωB97M-V": {"on_each_member's_sign": {"agree": 4, "disagree": 0}, "on_each_pair's_order": {"agree": 5, "disagree": 0, "too_close_to_tell": 1}, "mean_difference": -0.197, "mean_absolute_difference_as_percent_of_the_mean_size": 13.2, "mean_absolute_difference_in_changes_between_members_as_percent_of_their_mean_size": 20.7}, "B2GP-PLYP-D3(BJ) against ωB97M-V": {"on_each_member's_sign": {"agree": 4, "disagree": 0}, "on_each_pair's_order": {"agree": 6, "disagree": 0}, "mean_difference": -0.117, "mean_absolute_difference_as_percent_of_the_mean_size": 7.8, "mean_absolute_difference_in_changes_between_members_as_percent_of_their_mean_size": 23.9}, "CCSD(T) against ωB97M-V": {"on_each_member's_sign": {"agree": 4, "disagree": 0}, "on_each_pair's_order": {"agree": 5, "disagree": 0, "too_close_to_tell": 1}, "mean_difference": 0.0075, "mean_absolute_difference_as_percent_of_the_mean_size": 5.8, "mean_absolute_difference_in_changes_between_members_as_percent_of_their_mean_size": 50.5}}}, {"quantity": "the peak of the total cross section for ionisation by electrons, in Å²", "methods_and_checks": ["The binary-encounter-Bethe (BEB) model, on PySCF's Hartree–Fock orbitals with its threshold moved to DFT's ionisation energy, or on G₀W₀'s levels from ωB97X-D3(BJ). Both have core potentials beyond Ne. On 1 measured peak cross section of a transition metal's compound, BEB on Hartree–Fock's levels is off by 0.30 Å² (2.0%), but that is too few to judge."], "members": [{"member": "ZrBr", "note": "The doublet of ZrBr lies too close to its quartet to be sure of its spin.", "BEB on Hartree–Fock's levels": 11.4, "BEB on G₀W₀'s levels": 11.8}, {"member": "ZrClBr", "BEB on Hartree–Fock's levels": 12.0, "BEB on G₀W₀'s levels": 13.4}, {"member": "ZrCl2Br", "BEB on Hartree–Fock's levels": 13.9, "BEB on G₀W₀'s levels": 15.6}, {"member": "ZrCl3Br", "BEB on Hartree–Fock's levels": 16.1, "BEB on G₀W₀'s levels": 18.1}], "agreement": {"BEB on G₀W₀'s levels against BEB on Hartree–Fock's levels": {"on_each_member's_sign": {"agree": 4, "disagree": 0}, "on_each_pair's_order": {"agree": 6, "disagree": 0}, "mean_difference": 1.38, "mean_absolute_difference_as_percent_of_the_mean_size": 10.3, "mean_absolute_difference_in_changes_between_members_as_percent_of_their_mean_size": 31.9}}}, {"quantity": "the mean static electronic polarisability, in Å³", "methods_and_checks": ["ωB97M-V without its VV10 term, in PySCF, with all electrons in x2c-TZVPPall and diffuse functions. The polarisability is the electronic part alone, from the dipole in small static fields. The check that follows covers only the members that are marked as within it. On 16 measured polarisabilities (of hydrides, halides, three metallocenes and OsO4), ωB97M-V is off by a mean of 0.31 Å³ (3.6%), which passes the limit of 6% that was set beforehand, as do its trends."], "members": [{"member": "ZrBr", "note": "The doublet of ZrBr lies too close to its quartet to be sure of its spin.", "ωB97M-V": 18.8}, {"member": "ZrClBr", "ωB97M-V": 14.8}, {"member": "ZrCl2Br", "ωB97M-V": 13.8}, {"member": "ZrCl3Br", "ωB97M-V": 15.4}]}]}